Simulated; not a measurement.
{"formula": "MgZnSi2O6", "space_group": "Pbca", "property": "spin–orbit splittings at the band edges", "method": {"name": "r²SCAN with spin–orbit coupling", "program": "dft", "known_error": "In our tests on 11 semiconductors with no atom heavier than tellurium, r²SCAN's split-off energies were typically 5% under the measured ones (in Carrier and Wei, arXiv:cond-mat/0403409), while its gaps are usually too narrow, and its spin splittings have had only one test against measurement (Sakano et al., arXiv:1205.3005)."}, "notes": ["The bands, and so the gap, were made self-consistent with spin–orbit coupling, with no atom moved.", "The crystal has an inversion, which with time reversal keeps every level twofold, so no band's spins are split.", "The remaining notes are on the crystal's structure and ground state.", "The gap in r²SCAN is typically 20 to 30% too narrow, by our tests."], "values": {"r²SCAN_gap_without_the_coupling_eV": 4.67, "r²SCAN_gap_with_the_coupling_eV": 4.67, "valence_top_at": "Γ", "conduction_bottom_at": "Γ", "valence_spin_splitting_meV": 0, "valence_spin_splitting_coefficient_α_eV_Å": 0, "conduction_spin_splitting_meV": 0, "conduction_spin_splitting_coefficient_α_eV_Å": 0}, "structure": {"cell": {"a": 5.269, "b": 18.148, "c": 9.032}, "sites": [["Mg", "8c", 0.1024, 0.1247, 0.1504], ["Zn", "8c", 0.1054, 0.1251, 0.4933], ["Si", "8c", 0.0797, 0.7251, 0.6624], ["Si", "8c", 0.2221, 0.027, 0.8347], ["O", "8c", 0.0755, 0.6856, 0.1673], ["O", "8c", 0.0907, 0.6879, 0.5007], ["O", "8c", 0.0679, 0.5523, 0.7097], ["O", "8c", 0.1598, 0.1948, 0.7412], ["O", "8c", 0.2021, 0.5677, 0.9868], ["O", "8c", 0.2206, 0.5628, 0.3356]], "relaxed_in": "r²SCAN", "starting_structure": "a calculated one from the Open Quantum Materials Database"}, "ground_state": {"method": "r²SCAN", "program": "dft", "energy_above_hull_meV_per_atom": 6, "magnetic_order": "none"}, "notes_on_the_results": {"notes": ["Without the coupling, neither edge is a threefold level that lies clear of the other bands, so no split-off energy is given."]}, "run_times": {"this_property": ["r²SCAN+SOC single point with band energies (80 atoms, 12 k-points, with a search for the band edges over many further k-points): 1.7 min on 16 vCPUs (Intel Xeon)."]}}